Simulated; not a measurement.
{"formula": "CaTiVO5", "space_group": "C2/c", "property": "effective masses", "method": {"name": "r²SCAN+U without spin–orbit coupling or phonons, as the bare bands' conductivity masses, averaged over each edge's carriers at 300 K", "program": "The DFT code and BoltzTraP2 26.3.1", "known_error": "We have no test on magnets, whose masses depend strongly on the functional and the U."}, "notes": ["A carrier's mass is the harmonic mean over directions.", "The distance to the next band is the least at one k-point, among the states within 0.1 eV of the edge.", "A density-of-states mass is that of one band with both spins which would hold as many carriers.", "The moments are held in their order, which a real crystal may have lost at 300 K. Another order, even of nearly the same energy, can halve or double a heavy mass.", "These masses can depend strongly on the U, and with the same U two codes differed by a quarter in one of our tests. Real carriers in such a crystal may hop as small polarons, which are left out.", "Coordinates of k are in the reciprocal axes of the conventional cell.", "The remaining notes are on the crystal's structure and ground state.", "r²SCAN+U can choose the wrong magnetic order, or give one to a crystal that really has none.", "A U can give moments to a compound with one d electron that really has none, as it does the metal SrVO₃, and VO₂, whose ions really pair."], "caution": "Some of these results are doubtful; see the notes after them.", "values": {"electron_mass_mₑ": 1.3, "electron_masses_by_direction_mₑ": {"at 2° from a": 1.2, "along b": 1.3, "at 2° from the normal to the ab plane": 1.4}, "electron_density_of_states_mass_mₑ": 0.76, "effective_density_of_conduction_states_at_300_K_per_cm3": 1.7e+19, "conduction_bottom_at": "Γ", "distance_to_the_next_conduction_band_of_its_spin_eV": 0.49, "distance_to_the_conduction_bottom_of_the_other_spin_eV": 0.47, "hole_mass_mₑ": 2.6, "hole_masses_by_direction_mₑ": {"along b": 1.9, "at 14° from the normal to the bc plane": 2.1, "at 14° from c": 5.9}, "hole_density_of_states_mass_mₑ": 2.0, "effective_density_of_valence_states_at_300_K_per_cm3": 6.9e+19, "valence_top_at": "zone-boundary point k = (0, 1, 0)", "distance_to_the_next_valence_band_of_its_spin_eV": 0.3, "distance_to_the_valence_top_of_the_other_spin_eV": 2.55}, "structure": {"cell": {"a": 6.591, "b": 9.026, "c": 7.164, "beta": 112.54}, "sites": [["Ca", "4e", 0, 0.3231, 0.25], ["Ti", "4a", 0, 0, 0], ["V", "4e", 0, 0.6766, 0.25], ["O", "4e", 0, 0.0673, 0.25], ["O", "8f", 0.0999, 0.2045, 0.6036], ["O", "8f", 0.1833, 0.449, 0.9229]], "relaxed_in": "r²SCAN+U (U = 1.4 eV on Ti and 1 eV on V)", "starting_structure": "a calculated one from the Alexandria database"}, "ground_state": {"method": "r²SCAN+U", "program": "dft", "energy_above_hull_meV_per_atom": 62, "magnetic_order": "ferromagnetic", "kind_of_order_is_decided_in_this_method": false}, "notes_on_the_results": {"notes": ["The gap of these bands, 0.37 eV, is well under HSE06's, 1.76, but HSE06 can overstate the gaps of such compounds, so either may be the nearer.", "The real crystal may be a metal, without these band edges.", "The remaining notes are on the crystal's structure and ground state.", "The magnetic order is undecided, since the lowest states are too close to rank with confidence.", "The gap depends on the order: in r²SCAN+U and on the same k-points, another state, with opposed spins and no net moment, has a gap that is 0.40 eV wider."]}, "run_times": {"this_property": ["r²SCAN+U single point with band energies, 5 runs (16 atoms, 192 k-points, spin-polarised): from 21 s (bands at 88 k-points) to 42 s (bands at 320 k-points) on 16 vCPUs (AMD EPYC), summing to 2.5 min.", "BoltzTraP2, band interpolation and Boltzmann transport (16 atoms, 5 bands, 489 irreducible k-points): 8 s on 4 vCPUs (AMD EPYC).", "Together these used 41 vCPU-minutes."]}}